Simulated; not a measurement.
{"formula": "Mg3AsN", "space_group": "R-3c", "property": "electric field gradients and quadrupole couplings", "method": {"name": "r²SCAN", "program": "dft", "known_error": "In our tests on 74 crystals, 83 quadrupole couplings of various elements lay typically 10% from the measured ones, and within 25% four times in five, though small ones can be far off."}, "notes": ["The gradients are for atoms at rest. Vzz is the tensor's principal value of largest size. A coupling is the size of eQVzz/h, for the isotope's tabulated quadrupole moment Q (Stone, IAEA, INDC(NDS)-0833, 2021).", "The remaining notes are on the crystal's structure and ground state.", "The gap in r²SCAN is typically 20 to 30% too narrow, by our tests."], "structure": {"cell": {"a": 5.955, "c": 14.539}, "sites": [["Mg", "18e", 0.4728, 0, 0.25], ["As", "6a", 0, 0, 0.25], ["N", "6b", 0, 0, 0]], "relaxed_in": "r²SCAN", "starting_structure": "a calculated one from the Alexandria database"}, "values": {"sites": {"Mg": {"Vzz_1e21_V_per_m2": -4.49, "asymmetry": 0.06, "isotope": "25Mg", "quadrupole_coupling_size_MHz": 21.6, "highest_NQR_line_MHz": 6.48}, "As": {"Vzz_1e21_V_per_m2": 0.37, "asymmetry": 0.0, "Vzz_axis": "along c", "isotope": "75As", "quadrupole_coupling_size_MHz": 2.76, "highest_NQR_line_MHz": 1.38}, "N": {"Vzz_1e21_V_per_m2": -0.1, "asymmetry": 0.0, "isotope": "14N", "quadrupole_coupling_size_MHz": 0.049, "highest_NQR_line_MHz": 0.037}}}, "ground_state": {"method": "r²SCAN", "program": "dft", "energy_above_hull_meV_per_atom": 0, "magnetic_order": "none"}, "notes_on_the_results": {"notes": ["By Löwdin's projections, As's p orbital along the axis of Vzz holds 1.69 electrons, and the two across it 1.68 each on average. These counts move charge from anions to cations, so they compare only between sites with like neighbours, and to about 0.03 electron. In our tests an imbalance of under 0.2 electron followed the gradient poorly."]}, "run_times": {"this_property": ["r²SCAN single point with electric field gradients (10 atoms, 7×7×7 k-mesh): 9 s on 4 vCPUs (AMD EPYC).", "r²SCAN single point (10 atoms, 7×7×7 k-mesh): 13 s on 4 vCPUs (Intel Xeon).", "Together these used 88 vCPU-seconds."]}}